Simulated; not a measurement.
{"about": "The threshold displacement energy is the least kinetic energy that one atom of a crystal has to be given for a defect to be left behind. It decides which ions and electrons damage the crystal in plasma etching, ion implantation and electron microscopy, and it depends strongly on the direction of the kick.", "case": "Al, bonded to 4 N, in AlN (wurtzite structure), kicked in one direction (random direction 2, along [−0.7 1 −0.3 0.12], 50° from pointing at a bonded neighbour)", "series": ["Displacing Al, bonded to 4 N, in AlN (wurtzite structure), as the kick's direction (indexed in hexagonal axes) changes", "Displacing an atom A, bonded to 4 X, in crystals AX of the wurtzite structure, with the kick's direction fixed (random direction 2, along [−0.7 1 −0.3 0.12], 50° from pointing at a bonded neighbour), as the crystal changes"], "method": "Born–Oppenheimer molecular dynamics in r²SCAN, in VASP (plane waves to 400 eV, the PAW files Al_GW, N_GW_new, the Γ point alone, no spin, and Gaussian smearing of 0.1 eV), in a cell of 192 atoms at the lattice constants of r²SCAN. One atom of the relaxed crystal is given the kick, and our own velocity Verlet integrator moves the atoms on VASP's forces. Friction on the half of the atoms that lie farthest from the kick stands in for the rest of the crystal. A trajectory ends once every atom is back on a site of its own element, though not necessarily its first one, or once the damage has stopped changing. What is left is then relaxed, and counts as damage if an atom is still out of place and the cell lies over 0.5 eV above the perfect one. The kick is raised in strides of 20%, or more while no atom gets far, and the first stride that leaves damage is halved. Where an atom first went over 1.8 bonds and came back, at under two thirds of the threshold, the kicks 9.5% on either side are tried too.", "limits": "The nuclei are classical and start at rest, with no thermal or zero-point motion, which would blur the threshold. The electrons stay in their lowest state without spin, so excited states and doping play no part. The cell as a whole is neutral, though a vacancy and an interstitial in it can take opposite charges. Damage counts as lasting if it's still there at the end, however small the barrier to its healing, so much of it may not survive at room temperature. A stronger kick doesn't always leave more damage, and a narrow window of damage can be missed between the kicks that were tried, or below them.", "tests_of_the_method": "The cell's size, the friction and the rules for ending a trajectory were tested without DFT, on 180 thresholds in eight classical models of Si, diamond, SiC, GaN, CdTe, quartz and MgO, against longer runs in cells of about 4,000 atoms with no friction, and with the damage relaxed in both. Of the thresholds for any damage, 60% were the same and 86% within 20%, but 8% differed by over a factor of 1.5, and those for a vacancy and an interstitial did about as well. In the same models a search in steps of 9.5% found a lower window of damage in a tenth of the cases, a median 30% lower. The PAW files' errors at short range are from two free atoms' energy in r²SCAN, in VASP at 400 eV, less that with all electrons, in PySCF. Of 24 relaxed vacancy–interstitial pairs that were drawn at random (in Al2O3, AlN, GaAs, Ge, MgO, Si3N4, SiC, SiGe, SiO2), and run for 0.5 ps at about 250 K, 24 lasted. ", "lab_check": "In tetrahedral semiconductors this method passed its check against measurements. It sets r²SCAN's least threshold for a vacancy and an interstitial, over 10 to 16 directions, against one study's least threshold for each atom, as measured by irradiation with electrons: Si in Si, 10.4 against 12.9 eV (−19%, Loferski and Rappaport, Phys. Rev. 111, 432 (1958)); Ge in Ge, 9.52 against 14.5 eV (−34%, Loferski and Rappaport, Phys. Rev. 111, 432 (1958)); C in diamond, 31.1 against 35 eV (−11%, Phys. Rev. B 14, 3690 (1976)); C in SiC (3C), 18 against 21 eV (−14%, Limoge, C. R. Physique 9, 370 (2008)); As in GaAs, 10.4 against 10 eV (+4%, Barry et al., IEEE Trans. Nucl. Sci. 37, 1726 (1990)); P in InP, 10.4 against 8 eV (+30%, Massarani and Bourgoin, Phys. Rev. B 34, 2470 (1986)); Ga in GaN, 23.7 against 19 eV (+25%, IEEE Trans. Nucl. Sci. (2002)). The median error is 19%, against a pass mark of 25%. Of the 13 pairs whose measured values differ by a factor of 1.5 or more, 11 are in the right order, against a mark of 80%, and the error in their log ratios is 32% of those ratios' size, against a mark of 50%. Our rule for an empty site was changed after InP's first results had been seen. That is 7 of the 14 atoms that were planned, and the rest were left out for their cost and their little use in chips. Indium in InP wasn't among them, as its two measurements disagree (3 to 4 eV, and 6.7), but our 10.4 eV is at least 55% over both, and with 6.7 the pairs' order would just miss its mark. Our damage may be among any element and has to last only a picosecond or less, whereas a measurement is put down to one element, and sees only defects that last far longer.", "crystal_in_r²SCAN": {"name": "AlN (wurtzite structure)", "axes_in_which_directions_are_indexed_Å": {"a": [3.103, 0.0, 0.0], "b": [-1.552, 2.687, 0.0], "c": [0.0, 0.0, 4.976]}, "volume_per_atom_Å³": 10.37, "masses_Da": {"Al": 26.98, "N": 14.01}, "shortest_distance_between_the_supercell's_images_Å": 13.6, "the_struck_atom's_bonds_Å": {"N": [1.89, 1.89, 1.89, 1.9]}, "the_struck_atom's_Bader_charge": 2.4, "mean_Bader_charges": {"Al": 2.4, "N": -2.4}}, "direction": {"name": "random direction 2, along [−0.7 1 −0.3 0.12], 50° from pointing at a bonded neighbour", "unit_vector": [-0.673, 0.729, 0.128], "atoms_near_its_line": [{"element": "N", "ahead_Å": 0.24, "aside_Å": 1.88}, {"element": "N", "ahead_Å": 0.32, "aside_Å": 1.86}, {"element": "N", "ahead_Å": 1.23, "aside_Å": 1.43}, {"element": "Al", "ahead_Å": 3.0, "aside_Å": 0.78}, {"element": "N", "ahead_Å": 3.24, "aside_Å": 1.64}, {"element": "N", "ahead_Å": 3.32, "aside_Å": 1.48}]}, "threshold_displacement_energy_in_r²SCAN": {"for_any_lasting_damage": {"eV": 37.4, "between_eV": [35.7, 39.1]}, "for_a_vacancy_and_an_interstitial": {"eV": 37.4, "between_eV": [35.7, 39.1]}, "about": "Each is the middle of the two kicks that it lies between. The second needs an empty site: one that is left over when as many sites as possible are each given an atom of their own, within 0.8 of their shortest bond, or 0.65 for an atom of another element that has a nearer site. The second is usually sought up to three times the first, or 153 eV. The first also counts switched bonds and swapped atoms, if they cost over 0.5 eV. Either counts damage among any of the crystal's elements, and not only the struck one."}, "kicks_tried_in_r²SCAN": [{"kick_eV": 11.9, "outcome": "no damage: the crystal healed", "farthest_move_of_the_struck_atom_Å": 1.87, "most_kinetic_energy_of_another_atom_eV": 3.0, "fs": 143, "steps": 56, "drift_in_energy_as_percent_of_the_kick": 1.7}, {"kick_eV": 14.3, "outcome": "no damage: the crystal healed", "farthest_move_of_the_struck_atom_Å": 2.05, "most_kinetic_energy_of_another_atom_eV": 3.3, "fs": 142, "steps": 59, "drift_in_energy_as_percent_of_the_kick": 1.2}, {"kick_eV": 17.2, "outcome": "no damage: the crystal healed", "farthest_move_of_the_struck_atom_Å": 2.22, "most_kinetic_energy_of_another_atom_eV": 3.6, "fs": 161, "steps": 69, "drift_in_energy_as_percent_of_the_kick": 0.6}, {"kick_eV": 20.6, "outcome": "no damage: the crystal healed", "farthest_move_of_the_struck_atom_Å": 2.39, "most_kinetic_energy_of_another_atom_eV": 3.9, "fs": 160, "steps": 75, "drift_in_energy_as_percent_of_the_kick": 0.4}, {"kick_eV": 24.8, "outcome": "no damage: the crystal healed", "farthest_move_of_the_struck_atom_Å": 2.6, "most_kinetic_energy_of_another_atom_eV": 4.0, "fs": 131, "steps": 70, "drift_in_energy_as_percent_of_the_kick": 0.6}, {"kick_eV": 29.7, "outcome": "no damage: the crystal healed", "farthest_move_of_the_struck_atom_Å": 2.83, "most_kinetic_energy_of_another_atom_eV": 4.3, "fs": 123, "steps": 76, "drift_in_energy_as_percent_of_the_kick": 0.2}, {"kick_eV": 35.7, "outcome": "no damage: the crystal healed", "farthest_move_of_the_struck_atom_Å": 3.15, "most_kinetic_energy_of_another_atom_eV": 5.5, "fs": 150, "steps": 85, "drift_in_energy_as_percent_of_the_kick": 0.2}, {"kick_eV": 39.1, "outcome": "damage (empty sites: 1 Al; atoms between sites or sharing one: 2 Al)", "farthest_move_of_the_struck_atom_Å": 4.33, "most_kinetic_energy_of_another_atom_eV": 6.2, "stored_energy_eV": 11.65, "fs": 369, "steps": 150, "drift_in_energy_as_percent_of_the_kick": 0.4}, {"kick_eV": 42.8, "outcome": "damage (empty sites: 1 Al; atoms between sites or sharing one: 2 Al)", "farthest_move_of_the_struck_atom_Å": 4.0, "most_kinetic_energy_of_another_atom_eV": 6.9, "stored_energy_eV": 11.66, "fs": 347, "steps": 150, "drift_in_energy_as_percent_of_the_kick": 0.2}], "course_of_the_weakest_damaging_kick_in_r²SCAN": {"kick_eV": 39.1, "columns": ["fs", "the struck atom's distance from its site, Å", "its kinetic energy, eV", "the cell's potential energy, eV"], "rows": [[3.36, 0.56, 36.34, 2.73], [4.72, 0.77, 34.24, 4.67], [7.54, 1.2, 29.74, 8.21], [10.54, 1.61, 24.04, 12.39], [16.61, 2.27, 13.83, 16.27], [24.52, 2.86, 7.91, 19.19], [35.9, 3.29, 0.91, 25.77], [55.24, 3.51, 0.15, 26.83], [82.25, 3.66, 0.4, 26.42], [121.45, 4.01, 0.18, 24.59], [182.73, 4.08, 0.14, 21.87], [270.38, 4.32, 0.18, 19.57]], "highest_potential_energy": {"eV": 29.25, "as_percent_of_the_kick": 75, "fs": 64.2, "the_struck_atom's_distance_from_its_site_Å": 3.55}, "most_kinetic_energy_of_another_atom": {"element": "N", "eV": 6.19, "fs": 25.8}, "closest_approaches_Å": {"Al–Al": 1.63, "Al–N": 1.43, "N–N": 2.23}, "error_of_the_PAW_files_for_two_free_atoms_that_close_as_percent_of_the_kick": {"Al–Al": 0.0, "Al–N": 0.1}}, "what_it_leaves_in_r²SCAN": {"kick_eV": 39.1, "the_struck_atom_ends": "on another site of its own element, 4.2 Å from its start", "empty_sites": [{"element": "Al", "from_the_struck_atom's_site_Å": 0.0}], "atoms_out_of_place": 2, "those_atoms": [{"atom": "another Al (number 81)", "moved_Å": 2.14, "nearest_site": "Al", "from_that_site_Å": 1.73, "from_the_nearest_empty_site_or_its_periodic_image_Å": 5.77, "neighbours_Å": [["N", 1.82], ["N", 2.02], ["N", 2.04], ["N", 2.1], ["N", 2.15], ["Al", 2.39], ["Al", 2.4], ["Al", 2.45]]}, {"atom": "another Al (number 129)", "moved_Å": 0.95, "nearest_site": "Al", "from_that_site_Å": 0.95, "from_the_nearest_empty_site_or_its_periodic_image_Å": 5.01, "neighbours_Å": [["N", 1.78], ["N", 1.86], ["N", 1.88], ["N", 1.97], ["Al", 2.45], ["Al", 2.5], ["Al", 2.58], ["Al", 2.6]]}], "atoms_that_took_a_like_atom's_site": 1, "stored_energy_eV": 11.65, "stored_as_percent_of_the_kick": 30}, "energies_by_method": {"about": "Single points in VASP, without spin, on the r²SCAN structures from the kick of 39.1 eV, each less the perfect cell's energy in the same method. They show how far the methods agree on the energies behind the threshold, and aren't thresholds themselves.", "potential_energy_of_its_highest_frame": {"r²SCAN": {"eV": 29.25}, "PBEsol": {"eV": 27.61, "percent_over_r²SCAN": -5.6}, "RPBE": {"eV": 28.24, "percent_over_r²SCAN": -3.4}, "HSE06": {"eV": 29.05, "percent_over_r²SCAN": -0.7}, "with_other_settings": {"r²SCAN on four k-points": {"eV": 29.23, "percent_over_r²SCAN": -0.1}}, "the_methods_agree_on_its_sign": true}, "energy_stored_in_the_relaxed_damage": {"r²SCAN": {"eV": 11.65}, "PBEsol": {"eV": 11.1, "percent_over_r²SCAN": -4.7}, "RPBE": {"eV": 11.38, "percent_over_r²SCAN": -2.3}, "HSE06": {"eV": 11.55, "percent_over_r²SCAN": -0.8}, "with_other_settings": {"r²SCAN on four k-points": {"eV": 11.64, "percent_over_r²SCAN": 0.0}}, "the_methods_agree_on_its_sign": true}, "spin": "In r²SCAN, a start from parallel moments on the atoms around the damage finds no lower state with spin."}, "projectiles_from_r²SCAN's_threshold_for_any_damage": {"about": "The least energy with which each could hand a free atom of this element 37.4 eV, in one head-on collision. These aren't a real ion's thresholds: it loses energy on its way in and pushes on several atoms at once, but in a compound can hand on more by way of another element's atom.", "ions_eV": {"H": 269.0, "He": 83.1, "B": 45.8, "F": 38.6, "Ar": 38.9, "As": 48.0, "Xe": 66.1}, "electron_keV": 344.0}, "structures": {"about": "Lengths are in Å, positions are Cartesian, and atoms are counted from 0.", "primitive_cell": {"symbols": ["Al", "Al", "N", "N"], "cell": [[3.1032, 0.0, 0.0], [-1.5516, 2.6875, 0.0], [0.0, 0.0, 4.9755]], "positions": [[0.0, 1.7916, 4.9638], [1.5516, 0.8958, 2.4761], [0.0, 1.7916, 1.8864], [1.5516, 0.8958, 4.3742]]}, "struck_atom_of_the_primitive_cell": 0, "supercell_in_primitive_vectors": [[3, 3, -2], [-3, -3, -2], [1, 5, 0]], "struck_atom_of_the_supercell": {"number": 0, "starts_at": [-3.103, -3.583, -4.987]}, "supercell_after_the_kick_of_39.1_eV": {"symbols": ["Al", "Al", "N", "N", "Al", "Al", "N", "N", "Al", "Al", "N", "N", "Al", "Al", "N", "N", "Al", "Al", "N", "N", "Al", "Al", "N", "N", "Al", "Al", "N", "N", "Al", "Al", "N", "N", "Al", "Al", "N", "N", "Al", "Al", "N", "N", "Al", "Al", "N", "N", "Al", "Al", "N", "N", "Al", "Al", "N", "N", "Al", "Al", "N", "N", "Al", "Al", "N", "N", "Al", "Al", "N", "N", "Al", "Al", "N", "N", "Al", "Al", "N", "N", "Al", "Al", "N", "N", "Al", "Al", "N", "N", "Al", "Al", "N", "N", "Al", "Al", "N", "N", "Al", "Al", "N", "N", "Al", "Al", "N", "N", "Al", "Al", "N", "N", "Al", "Al", "N", "N", "Al", "Al", "N", "N", "Al", "Al", "N", "N", "Al", "Al", "N", "N", "Al", "Al", "N", "N", "Al", "Al", "N", "N", "Al", "Al", "N", "N", "Al", "Al", "N", "N", "Al", "Al", "N", "N", "Al", "Al", "N", "N", "Al", "Al", "N", "N", "Al", "Al", "N", "N", "Al", "Al", "N", "N", "Al", "Al", "N", "N", "Al", "Al", "N", "N", "Al", "Al", "N", "N", "Al", "Al", "N", "N", "Al", "Al", "N", "N", "Al", "Al", "N", "N", "Al", "Al", "N", "N", "Al", "Al", "N", "N", "Al", "Al", "N", "N", "Al", "Al", "N", "N"], "cell": [[4.6548, 8.0624, -9.9511], [-4.6548, -8.0624, -9.9511], [-4.6548, 13.4373, 0.0]], "positions": [[-6.25, -1.98, -2.67], [-1.56, -4.48, -7.41], [-3.09, -3.59, -8.08], [-1.36, -4.58, -5.63], [-4.64, -1.05, -5.07], [-3.08, -1.82, -7.42], [-4.66, -0.9, -8.04], [-3.08, -1.59, -5.63], [-6.31, 1.83, -5.08], [-4.63, 0.87, -7.44], [-6.19, 1.78, -8.01], [-4.66, 0.93, -5.4], [-7.77, 4.5, -4.99], [-6.21, 3.6, -7.48], [-7.75, 4.48, -8.07], [-6.21, 3.59, -5.58], [-1.55, -0.91, -9.97], [-0.02, -1.76, -12.47], [-1.57, -0.9, -13.04], [0.02, -1.81, -10.58], [-1.55, -0.92, -5.0], [0.0, -1.81, -7.47], [-1.53, -0.92, -8.1], [0.02, -1.8, -5.58], [-1.53, -0.87, 0.0], [-0.01, -1.79, -2.5], [-1.56, -0.87, -3.09], [0.0, -1.78, -0.59], [-3.09, 1.78, -9.95], [-1.55, 0.89, -12.45], [-3.11, 1.77, -13.03], [-1.56, 0.88, -10.55], [-2.93, 1.87, -5.14], [-1.51, 0.86, -7.5], [-3.1, 1.79, -8.02], [-1.46, 0.9, -5.62], [-3.11, 1.78, -0.02], [-1.52, 0.9, -2.52], [-2.99, 1.85, -3.22], [-1.56, 0.91, -0.63], [-4.65, 4.48, -4.99], [-3.1, 3.62, -7.51], [-4.66, 4.49, -8.07], [-3.08, 3.63, -5.63], [-4.64, 4.48, 0.0], [-3.09, 3.59, -2.51], [-4.66, 4.44, -3.09], [-3.11, 3.56, -0.62], [-6.21, 7.21, -4.99], [-4.68, 6.29, -7.44], [-6.21, 7.16, -8.09], [-4.64, 6.23, -5.56], [0.0, 1.79, -9.97], [1.56, 0.89, -12.46], [0.0, 1.75, -13.04], [1.55, 0.89, -10.56], [0.04, 1.81, -5.01], [1.55, 0.9, -7.48], [0.01, 1.8, -8.08], [1.57, 0.89, -5.59], [0.0, 1.8, -0.01], [1.55, 0.9, -2.51], [0.02, 1.81, -3.11], [1.55, 0.9, -0.62], [0.01, 1.81, 4.95], [1.55, 0.91, 2.48], [0.0, 1.78, 1.86], [1.56, 0.88, 4.37], [-1.55, 4.49, -9.99], [0.03, 3.55, -12.49], [-1.58, 4.37, -13.08], [-0.06, 3.57, -10.55], [-1.54, 4.5, -4.99], [0.01, 3.6, -7.54], [-1.56, 4.53, -8.11], [-0.01, 3.6, -5.62], [-1.54, 4.46, -0.01], [-0.01, 3.59, -2.5], [-1.55, 4.49, -3.09], [0.01, 3.58, -0.62], [-3.16, 7.15, -9.91], [-1.28, 8.2, -11.56], [-3.08, 7.18, -13.04], [-1.52, 6.41, -10.66], [-3.12, 7.18, -4.96], [-1.57, 6.28, -7.43], [-3.11, 7.18, -8.06], [-1.56, 6.29, -5.55], [-3.1, 7.16, -0.01], [-1.55, 6.28, -2.49], [-3.11, 7.16, -3.07], [-1.55, 6.26, -0.59], [-4.65, 9.86, -9.98], [-3.29, 9.0, -12.62], [-4.76, 9.9, -13.11], [-2.97, 8.92, -10.67], [-4.68, 9.84, -4.97], [-3.13, 8.97, -7.4], [-4.62, 9.85, -8.12], [-3.06, 8.96, -5.53], [-4.65, 9.85, -0.01], [-3.11, 8.96, -2.49], [-4.64, 9.86, -3.07], [-3.08, 8.96, -0.58], [1.56, 4.47, -10.17], [3.09, 3.59, -12.47], [1.54, 4.51, -12.65], [3.16, 3.55, -10.53], [1.53, 4.48, -5.01], [3.08, 3.59, -7.54], [1.55, 4.49, -8.15], [3.07, 3.58, -5.62], [1.56, 4.48, 0.0], [3.05, 3.58, -2.52], [1.53, 4.48, -3.11], [3.13, 3.58, -0.63], [0.11, 7.13, -9.79], [1.56, 6.28, -12.43], [-0.11, 7.23, -13.0], [1.57, 6.34, -10.52], [0.0, 7.17, -4.98], [1.58, 6.24, -7.47], [0.0, 7.16, -7.97], [1.55, 6.26, -5.57], [0.01, 7.16, 0.01], [1.54, 6.27, -2.5], [-0.01, 7.16, -3.08], [1.55, 6.26, -0.61], [-1.55, 9.97, -9.8], [0.13, 9.03, -13.39], [-1.57, 9.75, -13.02], [-0.08, 8.93, -10.41], [-1.54, 9.86, -4.96], [0.01, 8.97, -7.43], [-1.57, 9.87, -7.98], [0.01, 8.96, -5.55], [-1.54, 9.85, 0.01], [0.0, 8.95, -2.48], [-1.55, 9.85, -3.06], [0.01, 8.96, -0.58], [-3.11, 12.56, -9.95], [-1.54, 11.63, -12.42], [-3.09, 12.5, -13.04], [-1.55, 11.66, -10.54], [-3.12, 12.54, -4.98], [-1.56, 11.67, -7.42], [-3.1, 12.54, -8.06], [-1.56, 11.66, -5.54], [-3.11, 12.55, -0.01], [-1.57, 11.64, -2.49], [-3.11, 12.55, -3.08], [-1.55, 11.64, -0.58], [3.09, 7.17, -4.99], [4.66, 6.29, -7.49], [3.11, 7.18, -8.06], [4.65, 6.28, -5.59], [1.57, 9.85, -4.98], [3.12, 8.97, -7.45], [1.54, 9.84, -8.07], [3.09, 8.93, -5.57], [-0.01, 12.54, -4.97], [1.56, 11.63, -7.47], [0.0, 12.53, -8.06], [1.49, 11.63, -5.58], [-0.02, 12.54, -0.01], [1.52, 11.6, -2.5], [0.0, 12.55, -3.07], [1.54, 11.66, -0.59], [-1.54, 15.22, -9.97], [-0.01, 14.33, -12.45], [-1.55, 15.21, -13.03], [0.01, 14.31, -10.55], [-1.56, 15.23, -5.01], [-0.01, 14.32, -7.48], [-1.55, 15.21, -8.07], [-0.01, 14.33, -5.57], [-1.57, 15.23, 0.0], [-0.02, 14.32, -2.5], [-1.54, 15.24, -3.11], [0.0, 14.34, -0.61], [3.11, 12.45, -5.05], [4.68, 11.64, -7.42], [3.1, 12.53, -8.08], [4.5, 11.54, -5.63], [1.54, 15.21, -5.03], [3.1, 14.3, -7.49], [1.55, 15.22, -8.06], [3.07, 14.3, -5.57], [-0.07, 17.94, -5.06], [1.53, 17.01, -7.5], [0.0, 17.93, -8.06], [1.5, 17.01, -5.57]]}}, "run_times": ["r²SCAN relaxation of the crystal's own cell in VASP (4 atoms): 152 s on 16 vCPUs (AMD EPYC).", "r²SCAN relaxation in VASP (192 atoms): 299 s on 32 vCPUs (Intel Xeon).", "a leg of a r²SCAN trajectory in VASP, 18 runs (192 atoms): 697 to 3,715 s each on 32 vCPUs (AMD EPYC, Intel Xeon).", "r²SCAN relaxation after a trajectory, in VASP, 2 runs (192 atoms): 700 to 826 s each on 32 vCPUs (AMD EPYC).", "single points in VASP (r²SCAN, PBEsol, RPBE), 3 runs (192 atoms): 161 to 198 s each on 32 vCPUs (AMD EPYC).", "single point in VASP (r²SCAN), 4 runs (192 atoms): 181 to 407 s each on 32 vCPUs (AMD EPYC, Intel Xeon).", "single points in VASP (r²SCAN, HSE06), 3 runs (192 atoms): 705 to 862 s each on 32 vCPUs (AMD EPYC, Intel Xeon).", "r²SCAN single point in VASP, with Bader's charges by critic2 (192 atoms): 220 s on 32 vCPUs (AMD EPYC)."]}